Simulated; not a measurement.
{"formula": "Sc7GaI12", "space_group": "R-3", "property": "relaxed structure and formation energy", "method": {"name": "r²SCAN+rVV10", "program": "our DFT code", "known_error": "On compounds with a large volume per atom in our tests, it missed measured formation enthalpies by 0.06 eV per atom and volumes by 1.7% on average. Its competing phases and elements may have used any of our builds. Put on one zero, their energies agreed within 0.13 meV per atom in nine of ten, but about one magnetic run in fifty ended in another state."}, "notes": ["A learned potential took the relaxation's first steps, and DFT finished it. No distortion of lower symmetry was looked for, except any that an order of spins or orbitals brings, so the crystal may be unstable against one.", "The values with spin–orbit coupling rest on a further run, with no atom moved and the spins started along c. All the others leave it out. In our tests on six compounds, our DFT code and VASP differed by 0.01 eV per atom on average in the coupling's effect on the formation energy.", "The hull is built from a list of measured and predicted phases of these elements, in the same method. Most of those were relaxed by a learned potential and then loosely by DFT, which in a few left the potential's cell as it was.", "In our tests the cohesive energies of 22 transition metals missed by 0.4 eV per atom on average, and a compound carries its elements' errors in proportion.", "A label such as Sc1 counts that element's sites, in the structure's order.", "Our list of phases has no other structure of this formula, so none was compared.", "Its gap is called direct or indirect in the zone of the magnetic cell, which is twice as large as the crystal's primitive cell and folds its bands.", "Without a U, the gap in r²SCAN+rVV10 of a compound with moments on an open d shell can be several times too narrow.", "r²SCAN+rVV10 can choose the wrong magnetic order, or give one to a crystal that really has none."], "caution": "Some of these results are doubtful; see the notes after them.", "values": {"formation_energy_eV_per_atom": -1.268, "energy_above_hull_meV_per_atom": 0, "cohesive_energy_eV_per_atom": 3.77, "band_gap_eV": 0.1, "gap_is_direct": false, "least_direct_gap_eV": 0.21, "density_g_per_cm3": 4.91, "volume_Å3_per_atom": 32.25, "magnetic_order": "antiferromagnetic", "kind_of_order_is_decided_in_this_method": false, "net_moment_μB_per_formula_unit": 0.0, "formation_energy_with_spin_orbit_eV_per_atom": -1.252, "band_gap_with_spin_orbit_eV": 0.1, "dimensions_of_bonding": 3, "is_polar": false, "nearest_neighbours_Å": {"Sc–Ga": 2.61, "Sc–I": 2.92}, "neighbours": {"Sc1": "6 I at 2.93 Å [ScI₆ octahedron]", "Sc2": "1 Ga at 2.61 Å, 5 I at 2.92 to 3.16 Å and 4 Sc (2 at 3.66 and 2 at 3.71 Å)", "Ga": "6 Sc at 2.61 Å [octahedron]", "I1": "3 Sc (1 at 2.92, 1 at 2.98 and 1 at 3.16 Å)", "I2": "3 Sc (1 at 2.93, 1 at 2.96 and 1 at 2.97 Å)"}, "lowest_mixture_of_other_formulas": [{"formula": "Sc6GaI10", "space_group": "P-1", "share_of_atoms": 0.85, "formation_energy_eV_per_atom": -1.248, "structure_is_by_analogy": true}, {"formula": "Sc12I25", "space_group": "P-1", "share_of_atoms": 0.148, "formation_energy_eV_per_atom": -1.326, "structure_is_from": "the Materials Project"}, {"formula": "Sc", "share_of_atoms": 0.002}], "energy_above_that_mixture_meV_per_atom": -11}, "structure": {"cell": {"a": 14.91, "c": 10.051}, "sites": [["Sc", "3a", 0, 0, 0], ["Sc", "18f", 0.0459, 0.1611, 0.3523], ["Ga", "3b", 0, 0, 0.5], ["I", "18f", 0.0223, 0.5866, 0.1628], ["I", "18f", 0.0522, 0.1817, 0.8343]], "relaxed_in": "r²SCAN+rVV10", "before_relaxation": {"source": "a guess, made by putting other elements into another crystal's structure, and relaxing or resizing it with learned potentials", "space_group": "R-3", "cell": {"a": 14.993, "c": 9.947}, "sites": [["Sc", "3a", 0, 0, 0], ["Sc", "18f", 0.0448, 0.1608, 0.3496], ["Ga", "3b", 0, 0, 0.5], ["I", "18f", 0.0248, 0.5875, 0.1617], ["I", "18f", 0.0509, 0.1803, 0.8362]]}}, "notes_on_the_results": {"notes": ["Through its 6 I, Sc1 shares edges with 6 Sc. Through its 5 I, Sc2 shares edges with 2 Sc, and corners with 6 Sc (Sc–I–Sc 77 to 174°). That count leaves out Ga.", "The formation energy is relative to hcp Sc (ferromagnetic in r²SCAN+rVV10, unlike the real metal; the moments lower that metal by about 40 meV per Sc atom), α-Ga and solid I₂.", "The relaxed crystal is itself among the listed phases, one built by analogy with a form of Tb₇GaI₁₂.", "The magnetic order is undecided, since the lowest states are too close to rank with confidence.", "Spin–orbit coupling changes the gap by at most a third, and on average narrows the direct gaps by under a third of the least one, so the bands are taken not to be inverted by it. Its band edges weren't searched for again with spin–orbit coupling, so its gap with that may be too wide."]}, "run_times": {"relaxation_and_ground_state": ["The learned potential PET-MAD, first guess at the structure, which DFT may not use (20 atoms): 14 s on 4 vCPUs (AMD EPYC).", "Our DFT code, r²SCAN+rVV10 single point, 25 runs (spin-polarised): from 7 s (20 atoms, 3×3×3 k-mesh) to 97 s (40 atoms, 80 k-points) on 16 vCPUs, summing to 9.4 min.", "Our DFT code, r²SCAN+rVV10 single point (20 atoms, 28 k-points, light settings): 10 s on 4 vCPUs (AMD EPYC).", "Our DFT code, r²SCAN+rVV10 relaxation (20 atoms, 4×4×4 k-mesh, spin-polarised, 5 steps): 57 s on 16 vCPUs (Intel Xeon).", "Our DFT code, r²SCAN+rVV10 single point with band energies, 4 runs (40 atoms, spin-polarised): from 54 s (24 k-points, bands at 11 k-points) to 3.9 min (80 k-points, bands at 130 k-points) on 16 vCPUs (AMD EPYC), summing to 9.4 min.", "Our DFT code, r²SCAN+rVV10+SOC single point with band energies (40 atoms, 24 k-points, bands at 11 k-points): 4.5 min on 16 vCPUs (AMD EPYC).", "Together these used 6.5 vCPU-hours."]}}